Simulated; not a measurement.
{"fragment": "AlH3", "formula": "AlH3", "face": "IrAl(110)", "about": "Part of a network of reactions for the thermal atomic layer deposition of IrAl on itself. The slab was cut from the crystal at rev-vdW-DF2's lattice (a = 3.006 Å), and is 6.5 Å thick, with its lowest 50% of atoms held and Al and Ir outermost. In rev-vdW-DF2 it had the lowest surface energy, by only 1 to 3%, of 8 endings of 5 low-index faces that aren't polar, each in its smallest cell, at chemical potentials midway between those of the film's equilibria with its two neighbouring solids. In rev-vdW-DF2's tests of this slab with Cl, CO and an adatom, a finer k-mesh than the energies' moved an energy of adsorption by up to 0.04 eV (2.2%), a wider cell (where the site was the same) by 0.02 eV (1.0%), and more held layers by 0.08 eV (4.1%), where the percentages are of those energies' mean size.", "method": "Plane-wave PAW DFT. rev-vdW-DF2 made the structures and vibrations, from starts that learned potentials proposed, and r²SCAN+rVV10, optB88-vdW and RPBE are single points on those structures. optB88-vdW is close kin to rev-vdW-DF2, so their agreement shows little, and RPBE has no dispersion, so it binds large fragments too weakly. A star marks what is adsorbed. Each fragment is alone in its cell on a clean face, where a film that grows is crowded and rough. Energies are electronic, with no zero-point energy unless they say so. The slab is Al32Ir32, with its lowest 32 atoms held, in a cell of 1.02 nm² by 22.5 Å, with a dipole correction. Its k-mesh is 2×2 shifted for structures and 3×3 for energies, which are extrapolated from a Gaussian smearing of 0.2 eV. Each energy had a search for lower electronic states. rev-vdW-DF2's also tested for a magnet, and the other methods have spin only where it found one. Free molecules and solids were relaxed in rev-vdW-DF2 too, in cells and meshes of their own, and each method has one cutoff for them and the slab. Atoms count as bonded within 1.22 times the sum of their covalent radii plus 0.1 Å, and hollows of different stacking aren't told apart. Wavenumbers are with the slab held still, so by the reduced mass the stretch of a bond to one of its atoms is too low, by up to about half where that atom is much the lighter.", "search": "The learned potential PET-MAD relaxed 32 starts, which were made by docking it at random sites. It then tried 16 changes to the lowest. Another learned potential relaxed 96 more starts. DFT relaxed 5 of the proposed structures. Its state came from none of those searches' starts, but from a second search or a saddle's descent.", "known_errors": ["Against 9 binding energies of H, O and small molecules on Ru, Rh and Ir, derived from measurements, the mean absolute error was 0.33 eV (29% of the mean size) in rev-vdW-DF2, 0.49 (43%) in r²SCAN+rVV10, 0.33 (29%) in optB88-vdW and 0.29 (25%) in RPBE. In rev-vdW-DF2, all of them were too strong. RPBE's error is mostly that of NH₃ and two alkanes, which it binds too weakly or not at all. In rev-vdW-DF2, 7 differences between them of over 0.2 eV (0.61 on average) were 25% off, and 100% had the right sign. So rev-vdW-DF2 missed our pass mark (0.2 eV and 25%, with differences under 50% off and 85% right in sign). Trends between faces are barely tested. No measured case had a halogen, a precursor or a large ligand, or was on Mo or a compound.", "In all 26 whole reactions that were checked against tabulated enthalpies (of metal halides, carbonyls and RuO₄), all four methods put the way from the gaseous precursor to the film too far uphill, by a mean 1.6 to 1.9 eV a molecule (47% to 57% of the mean size). Their spread doesn't show this error, and how it's shared among the steps is unknown.", "A random 75 early fragments were searched again, about three times as hard and from another seed. In rev-vdW-DF2 that found a state over 0.1 eV lower (3% of a mean formation energy) in 6 of them, by at most 0.8 eV. The larger ones among them had had about 50 to 65 starts on PET-MAD, where later ones have 112."], "first_starts_that_became_something_else_on_PET-MAD": {"AlH* + 2 H*": 17, "Al* + 3 H*": 7, "AlH2* + H*": 1}, "adsorption_energy_eV": {"reaction": "AlH3(g) → AlH3*", "rev-vdW-DF2": -3.73, "r²SCAN+rVV10": -4.31, "optB88-vdW": -3.5, "RPBE": -3.27, "range": "1.04 eV, 28% of their mean size (0.81 eV without RPBE)", "signs": "agree"}, "formation_energy_eV": {"reaction": "Al(solid) + 1.5 H2(g) → AlH3*", "rev-vdW-DF2": -2.34, "r²SCAN+rVV10": -2.77, "optB88-vdW": -2.29, "RPBE": -1.97, "range": "0.80 eV, 34% of their mean size (0.48 eV without RPBE)", "signs": "agree"}, "desorption": {"about": "Whole, by detailed balance with an ideal gas, assuming that every collision sticks with no barrier, on 15 sites a nm². It may react sooner. The adsorbate's atoms vibrate harmonically on a rigid slab, with imaginary modes and those under 50 cm⁻¹ raised to that, which understates the entropy of what is loosely bound.", "°C": [200, 300, 400], "rev-vdW-DF2_zero_point_change_on_adsorbing_eV": 0.08, "free_energy_of_adsorption_at_10_Pa_eV": {"rev-vdW-DF2": [-2.52, -2.29, -2.06], "r²SCAN+rVV10": [-3.11, -2.88, -2.65], "optB88-vdW": [-2.3, -2.06, -1.83], "RPBE": [-2.06, -1.83, -1.6]}, "log10_rate_constant_per_s": {"rev-vdW-DF2": [-22.7, -16.0, -11.3], "r²SCAN+rVV10": [-29.0, -21.2, -15.7], "optB88-vdW": [-20.3, -14.0, -9.6], "RPBE": [-17.8, -12.0, -7.9], "range": [11.2, 9.2, 7.8], "range_without_RPBE": [8.7, 7.2, 6.1]}}, "in_rev-vdW-DF2": {"bonded": "Al to 2 Al and 2 Ir; H to 1 Ir (×2)", "bonds_to_the_slab_Å": {"Al1–Ir(s)": [2.45, 2.45], "Al1–Al(s)": [2.84, 3.09], "H2–Ir(s)": [1.64], "H3–Ir(s)": [1.64]}, "own_bonds_Å": {"Al1–H4": 1.58}, "bader_charge_e": 0.91, "bader_charges_e": {"Al1": 2.02, "H2": -0.21, "H3": -0.21, "H4": -0.69}, "work_function_eV": {"clean": 5.22, "with_it": 4.92}, "d_band_centre_of_the_bonded_atoms_when_clean_eV": -1.69, "largest_move_of_a_slab_atom_Å": 0.21, "wavenumbers_cm-1": "103 217 279 292 343 428 520 599 601 1923 1941 1946", "poses_and_their_eV_above_it_on_the_structures_mesh": [["Al to 2 Al and 2 Ir; H to 1 Ir (×2)", 0.0], ["Al to 2 Al and 2 Ir; H to 1 Ir; H to 1 Al", 0.49]], "structure_Å": "Al1 0.00 0.00 1.85; H2 -1.62 -1.27 1.48; H3 0.65 1.96 1.47; H4 -0.01 0.01 3.42; Al(s) 1.68 -1.19 -0.12; Al(s) -1.95 1.38 -0.12; Ir(s) 0.77 1.35 -0.05; Ir(s) -1.02 -1.17 -0.05"}, "run_times": ["a search for a fragment's poses with the learned potential PET-MAD (68 atoms): 106 s on 16 vCPUs (AMD EPYC).", "relaxations with a learned potential, and not DFT (68 atoms): 7 s on one shared H100.", "rev-vdW-DF2 relaxation of a slab, 6 runs (64 to 68 atoms): 18 to 68 s each on 16 vCPUs (AMD EPYC, Intel Xeon).", "rev-vdW-DF2 single point on a slab, with a search for lower electronic states, 3 runs (64 to 68 atoms): 18 to 185 s each on 16 vCPUs (AMD EPYC).", "r²SCAN+rVV10 single point on a slab, with a search for lower electronic states, 2 runs (64 to 68 atoms): 67 to 122 s each on 16 vCPUs (AMD EPYC, Intel Xeon).", "optB88-vdW single point on a slab, with a search for lower electronic states, 2 runs (64 to 68 atoms): 24 to 30 s each on 16 vCPUs (AMD EPYC).", "RPBE single point on a slab, with a search for lower electronic states, 2 runs (64 to 68 atoms): 18 to 24 s each on 16 vCPUs (AMD EPYC).", "rev-vdW-DF2 force constants of an adsorbate by finite differences in the DFT code (68 atoms): 382 s on 16 vCPUs (Intel Xeon)."]}